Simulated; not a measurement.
{"formula": "GaSb", "space_group": "F-43m", "property": "a dopant's or impurity's charge states, levels and formation energy", "of": {"defect": "C on Sb's site"}, "series": ["Guests on Sb's site in GaSb (F-43m)", "C on Sb's site in different crystals"], "results": {"r²SCAN+rVV10": {"method": {"name": "r²SCAN+rVV10 supercell at one k-point, searched from several starting structures in PBEsol, corrected for its size, and set against HSE06's band edges, with the energies of the states that are stable or nearly so from a larger supercell of 128 atoms at four k-points", "program": "VASP 6.6.1 for the supercells and the alignment of the band edges, and our DFT code for the host's permittivities, gap in HSE06 and competing phases, with our own scripts for the search, the relaxations and the size correction", "known_error": "As it's run here, 23 levels of single acceptors were 0.20 eV from measured ones on average, or 48% of their mean depth, and mostly too deep. It gave no value for 1 more, which may be the harder ones. The tests of the method as it's run here weren't blind: the calculation, and our rules for which values count, were refined after results on those cases had been seen, though nothing was fitted to them. With earlier builds and no larger supercell, a blind test missed our pass mark on 15 acceptors, whose depths were 0.20 eV from measured ones on average (75% of the mean depth), and mostly too large. Formation energies were checked only for 8 interstitial 3d metals in Si, and were 0.43 eV (16%) from measured ones on average, and mostly too low.", "formation_energies": "They are VASP's, all raised by 0.06 eV, which is our DFT code's difference from it on single points at a charge of −1, each with its own elements. That is because VASP's PAW files here are lighter."}, "values": {"host_band_gap_in_HSE06_eV": 0.88, "stable_charges": [0, -1], "transition_levels": [{"charges": "0/-1", "rests_on": "a hydrogen-like model with r²SCAN's band mass", "above_valence_band_eV": 0.02, "below_conduction_band_eV": 0.86, "kind": "shallow acceptor"}], "formation_energy_with_fermi_level_at_valence_band_top_eV": {"0": 2.5, "-1": 2.52, "-2": 3.84}, "formation_energy_with_fermi_level_in_mid_gap_eV": 2.08, "growth_for_these_energies": {"favours_the_defect": "most", "chemical_potentials_from_elements_at_0_K_eV": {"C": 0.0, "Sb": -0.42}, "in_equilibrium_with": ["elemental C", "elemental Ga"]}}, "bader_charges": {"method": "Bader's partition of r²SCAN+rVV10's density in our DFT code, on VASP's structures and spins, in units of e. They are usually much smaller than formal charges.", "by_the_cell's_charge": {"−1": {"guest": -1.35, "atom_that_it_replaces": -0.37, "nearest_neighbours": [{"element": "Ga", "count": 4, "mean_charge": 0.65, "in_the_perfect_crystal": 0.37}]}}}, "second_code": {"method": "Our DFT code repeated the stable states in r²SCAN+rVV10 as single points on VASP's structures and spins, with its own PAW files and its own energies of the elements. It then searched each for a lower electronic state, with the spin free and the atoms held. The structures, the band edges, any change in a larger supercell and any hydrogen-like estimate are taken from the first calculation, so those aren't checked.", "formation_energy_from_the_elements_in_mid_gap": {"VASP_eV": 2.43, "dft_eV": 2.49, "difference_as_percent": 2.6}, "search_by_charge": {"−1": "It found no state more than 0.05 eV lower."}}}, "HSE06": {"method": {"name": "HSE06 supercell at one k-point, with the atoms relaxed from where r²SCAN+rVV10 left them after a search in PBEsol, and corrected for its size, with r²SCAN+rVV10's changes of energy in a larger supercell of 128 atoms at four k-points", "program": "Our DFT code, after the semilocal runs in VASP 6.6.1, with our own scripts for the search, the relaxations and the size correction", "known_error": "As it's run here, 22 levels of single acceptors were 0.12 eV from measured ones on average, or 29% of their mean depth. It gave no value for 2 more, which may be the harder ones. The tests of the method as it's run here weren't blind: the calculation, and our rules for which values count, were refined after results on those cases had been seen, though nothing was fitted to them."}, "values": {"host_band_gap_eV": 0.88, "stable_charges": [0, -1], "transition_levels": [{"charges": "0/-1", "rests_on": "a hydrogen-like model with r²SCAN's band mass", "above_valence_band_eV": 0.02, "below_conduction_band_eV": 0.86, "kind": "shallow acceptor"}]}}, "DD-RSH-CAM": {"method": {"name": "DD-RSH-CAM supercell at one k-point, with the atoms relaxed from where r²SCAN+rVV10 left them after a search in PBEsol, and corrected for its size, with r²SCAN+rVV10's changes of energy in a larger supercell of 128 atoms at four k-points", "program": "Our DFT code, after the semilocal runs in VASP 6.6.1, with our own scripts for the search, the relaxations and the size correction", "known_error": "As it's run here, 20 levels of single acceptors were 0.53 eV from measured ones on average, or 122% of their mean depth, and mostly too deep. We count that as a miss. It gave no value for 4 more, which may be the harder ones. The tests of the method as it's run here weren't blind: the calculation, and our rules for which values count, were refined after results on those cases had been seen, though nothing was fitted to them."}, "values": {"host_band_gap_eV": 1.01, "stable_charges": [0, -1], "transition_levels": [{"charges": "0/-1", "rests_on": "a hydrogen-like model with r²SCAN's band mass", "above_valence_band_eV": 0.02, "below_conduction_band_eV": 1.0, "kind": "shallow acceptor"}]}}}, "agreement": "The functionals r²SCAN+rVV10, HSE06 and DD-RSH-CAM agree that this defect can turn negative (an acceptor level), and that it is stable at a charge of 0 and −1. A level counts here however deep it is, and needn't dope the crystal. The one level that can be compared is (0/−1): r²SCAN+rVV10, HSE06 and DD-RSH-CAM make it shallow by the same hydrogen-like model, and differ by under 1% of the gap. These results aren't independent: the hybrids start from r²SCAN+rVV10's structures and spins, or from each other's, and try no other charge, and r²SCAN+rVV10 takes HSE06's band edges.", "formation_energy_from_the_elements_in_mid_gap": {"about": "The guest comes from its element at 0 K, and any atom that it replaces returns to its own, so no compound limits their chemical potentials. The Fermi level is in the middle of HSE06's gap, and each method has its own lowest charge there. The elements have r²SCAN's structures and magnetic orders in each method, but for weak moments and moves worth under 0.05 eV, and any change that r²SCAN found in a larger supercell is added in each. Unless it's noted otherwise, the r²SCAN and rev-vdW-DF2 values are VASP's, shifted by our DFT code's difference from it on single points in r²SCAN. The HSE06 value comes from the same code and supercells as its levels, with no dispersion forces. The rev-vdW-DF2 value comes from single points in VASP on r²SCAN's structures and spins, at each charge within 0.5 eV of the lowest in r²SCAN. HSE06's and rev-vdW-DF2's formation energies haven't been checked against measurements.", "r²SCAN+rVV10": {"program": "VASP, shifted towards our DFT code", "charge": -1, "energy_eV": 2.49}, "HSE06": {"program": "our DFT code", "charge": -1, "energy_eV": 2.55, "by_charge_with_fermi_level_at_valence_band_top_eV": {"−1": 2.99}}, "rev-vdW-DF2": {"program": "VASP, shifted towards our DFT code", "charge": -1, "energy_eV": 1.92}, "agreement": {"on_the_sign": "they agree", "spread_eV": 0.63, "spread_as_percent_of_the_mean_size": 27}}, "explaining_quantities": {"about": "These are for the first supercell, and the charges that came out stable, except those whose energy is only an estimate. Each functional relaxes from the last one's structure, and stops once it's predicted to gain under 8 meV more (16 in r²SCAN, after its first step), so distances may be a few hundredths of an Å off its own minimum, or still the last one's. One k-point can split bonds that should be equal, by as much as 6% for a soft centre in a narrow gap, and so a splitting of that size doesn't show a real distortion. A guest's move off its site may be false too. Orbitals are Kohn–Sham ones at the supercell's one k-point, which misses the band edges, and count from that functional's own valence-band top with no correction for the cell's charge, so they aren't transition levels. The nearest atoms needn't all be bonded.", "host_band_edges_on_r²SCAN+rVV10's_structure_with_the_mean_potentials_aligned": {"r²SCAN+rVV10": {"valence_band_top_eV": 0.0, "conduction_band_bottom_eV": 0.5}, "HSE06": {"valence_band_top_eV": -0.2, "conduction_band_bottom_eV": 0.67}}, "host_static_permittivity_in_r²SCAN_principal_values": [16.3, 16.3, 16.3], "r²SCAN+rVV10": {"moments_and_shares": "within VASP's atomic spheres", "nearest_atoms_of_the_replaced_atom_Å": {"Ga": [2.64, 2.64, 2.64, 2.64]}, "by_charge": {"-1": {"no_atom_moved_in_this_functional": true, "nearest_atoms_Å": {"Ga": [2.09, 2.1, 2.1, 2.11]}, "guest_off_its_site_Å": 0.02, "largest_move_of_a_host_atom_Å": 0.55, "the_cell's_moment_μB": 0, "highest_filled_orbital": {"eV": -0.11, "percent_on_the_guest": 2}, "lowest_empty_orbital": {"eV": 0.78, "percent_on_the_guest": 12}}}}, "HSE06": {"moments_and_shares": "Hirshfeld's and Voronoi's, in our DFT code", "nearest_atoms_of_the_replaced_atom_Å": {"Ga": [2.64, 2.64, 2.64, 2.64]}, "by_charge": {"-1": {"nearest_atoms_Å": {"Ga": [2.09, 2.09, 2.1, 2.11]}, "guest_off_its_site_Å": 0.01, "largest_move_of_a_host_atom_Å": 0.55, "the_cell's_moment_μB": 0, "highest_filled_orbital": {"eV": -0.17, "percent_on_the_guest": 1}, "lowest_empty_orbital": {"eV": 1.24, "percent_on_the_guest": 10}}}}, "DD-RSH-CAM": {"moments_and_shares": "Hirshfeld's and Voronoi's, in our DFT code", "nearest_atoms_of_the_replaced_atom_Å": {"Ga": [2.64, 2.64, 2.64, 2.64]}, "by_charge": {"-1": {"no_atom_moved_in_this_functional": true, "nearest_atoms_Å": {"Ga": [2.09, 2.1, 2.1, 2.11]}, "guest_off_its_site_Å": 0.02, "largest_move_of_a_host_atom_Å": 0.55, "the_cell's_moment_μB": 0, "highest_filled_orbital": {"eV": -0.13, "percent_on_the_guest": 1}, "lowest_empty_orbital": {"eV": 1.2, "percent_on_the_guest": 10}}}}}, "structure": {"host": {"relaxed_in": "r²SCAN+rVV10", "relaxed_by": "our DFT code", "cell": {"a": 6.105}, "sites": [["Ga", "4a", 0, 0, 0], ["Sb", "4c", 0.25, 0.25, 0.25]], "starting_structure": "a calculated one from the Materials Project"}, "defect_in_r²SCAN+rVV10": {"supercell_vectors_Å": [[9.157, 0.0, -9.157], [0.0, 9.157, -9.157], [9.157, 9.157, 0.0]], "the_16_nearest_atoms_from_the_guest_by_charge_Å": {"-1": [["Ga", -1.23, 1.18, 1.21], ["Ga", 1.22, 1.18, -1.23], ["Ga", 1.21, -1.24, 1.2], ["Ga", -1.2, -1.24, -1.21], ["Sb", -0.05, 2.96, 2.97], ["Sb", 2.97, -0.05, 2.96], ["Sb", -2.98, 2.96, 0.04], ["Sb", 2.98, 2.96, -0.06], ["Sb", 0.05, 2.96, -2.99], ["Sb", -2.97, -0.05, -2.97], ["Sb", -2.98, 0.0, 2.97], ["Sb", -2.96, -2.99, -0.01], ["Sb", 0.02, -2.99, 2.96], ["Sb", 2.97, -2.99, 0.0], ["Sb", 2.98, 0.0, -2.98], ["Sb", -0.01, -2.99, -2.97]]}}}, "notes": {"on all the methods": ["Charges from +1 to −3 were calculated, in a supercell of 54 atoms whose images lie 12.9 Å apart. There, at one mean-value k-point, away from Γ, VASP relaxed 24 defect structures with PBEsol, and then, with r²SCAN+rVV10, the best at each charge that the defect held. A relaxation stops, often at its first step in the second functional, once it is predicted to gain under 4 meV more in the first or 8 meV in the second (16 after its first step), and that gain is counted. One that runs out of steps may have up to 50 meV left. The size correction (after Kumagai and Oba) uses a static permittivity of 16.3. Across a direct gap of only 0.53 eV that permittivity may be too large, and so the correction too small. Of the structures in PBEsol, 8 began from random distortions, at charges of −1 and −2. Where PBEsol left other forms near the best there, the lowest few were relaxed in r²SCAN+rVV10 too. That stage found no clearly lower state that is counted. Its best at −3 was so far from stable in PBEsol that it was taken no further.", "At a charge of −1, it has 4 Ga at 2.10 Å, where Sb had 4 Ga at 2.64 Å.", "Only the nearest neighbours are listed, so longer bonds may be left out.", "Every value leaves out spin–orbit coupling, which in r²SCAN+rVV10 narrows the host's gap by 0.22 eV (42%).", "The host was relaxed with its symmetry kept. On a coarser k-mesh that both codes took, VASP's gap with the supercell's PAW files differs from our DFT code's in HSE06 by +0.007 eV (+0.8%), and in DD-RSH-CAM by +0.060 eV (+5.9%). The conduction-band bottom is set by our DFT code's gap, so depths below it from VASP's cells would change by as much against VASP's own.", "DD-RSH-CAM's share of exact exchange comes from the electronic permittivity in r²SCAN, and wasn't made self-consistent. Fitted to the screening in the random-phase approximation on r²SCAN's bands, its inverse range is 1.16 Å⁻¹.", "The search can still miss a lower structure. In 91 settled defects of a random sample, twelve further random starting structures at each charge that they held lowered the least energy at some Fermi level by over 0.1 eV in 11, in r²SCAN's first supercell. The median of those falls was 0.4 eV (17% of the gap), and the largest 1.9 eV. Counting unstable charges too, 27 of 424 states fell by over 0.1 eV. This record's values include no such further random structures.", "To scale any error here, 0.1 eV is 11% of this crystal's gap in HSE06. The tests and other runs of ours that the methods' notes cite mostly used earlier builds of the programs."], "on r²SCAN+rVV10": ["Aligned by the mean electrostatic potential, HSE06's valence-band top lies 0.20 eV below r²SCAN+rVV10's, and its conduction-band bottom 0.18 eV above r²SCAN+rVV10's, whose gap is 0.50 eV with the supercell's settings. Unless it is said below, a deep level stays put while those edges move, so its depth changes by that edge's shift.", "With r²SCAN+rVV10, VASP also relaxed the states that are stable or nearly so in a larger supercell, of 128 atoms whose images lie 17.3 Å apart, and corrected them likewise. That changed their energies by −0.24 eV at −1. In that cell they and the perfect crystal were last relaxed with four k-points in place of one, which by itself changed their energies by up to 0.01 eV. The results include those changes, while the structures are the first cell's. Any other charge takes the change of the nearest one that was repeated. Counting from the valence-band top, the first cell alone gave (0/−1) shallow, about 0.016 eV from the valence-band top by a hydrogen-like model. A still larger cell might move the formation energy by up to as much again, either way.", "The level (0/−1) is shallow: no deeper state of its hole was found by a search that began in PBEsol, and a hydrogen-like model with a calculated band mass of 0.31 free-electron masses binds it by roughly 0.016 eV.", "At a charge of −2, where it isn't stable, the last carriers may be the band's own, which only so small a cell holds near the defect.", "The chemical potentials rest on energies at 0 K in r²SCAN+rVV10, by our DFT code, of the elements, the host and any competing phases, each relaxed within its symmetry and searched for lower magnetic states in small cells. Those phases were picked from lists of known and predicted crystals by earlier calculations and learned potentials' estimates, so one may have been missed. Unmeasured cells that seem to be only the host with a little of the guest weren't counted."], "on HSE06": ["Our DFT code then relaxed the perfect cell and three of the defect's structures in HSE06, on the same lattice but without dispersion forces. The perfect cell's atoms hardly moved. The valence-band top is the perfect cell's highest level, moved by HSE06's step from its k-point to the true top, and the gap of 0.9 eV is HSE06's by our DFT code.", "At each structure's end our DFT code searched for a lower electronic state, with the net spin free. The atoms were held in that search, so it can miss a state that is lower only once they have moved. For the states that count it found none more than 0.03 eV lower.", "With r²SCAN+rVV10, VASP also relaxed the states that are stable or nearly so in a larger supercell, of 128 atoms whose images lie 17.3 Å apart, and corrected them likewise. That changed their energies by −0.24 eV at −1. In that cell they and the perfect crystal were last relaxed with four k-points in place of one, which by itself changed their energies by up to 0.01 eV. HSE06 wasn't run in that cell, and its energies at those charges are given the same changes. Any other charge takes the change of the nearest one that was repeated.", "As the Fermi level rises through the gap, the defect's charge goes from 0 to −1. (0/−1) is shallow: no deeper state of its hole was found, and a hydrogen-like model with a calculated band mass of 0.31 free-electron masses binds it by roughly 0.016 eV. No positive state was found to be stable in the gap.", "Counting from the valence-band top, the study from r²SCAN+rVV10's energies, in the same gap, has (0/−1) shallow, about 0.016 eV from the valence-band top by a hydrogen-like model.", "In HSE06 some of the charge is in a band at a charge of 0, so that state is left out.", "The defect's own relaxation in HSE06 gained 0.00 eV at −1 and 0.01 eV at −2.", "These further numbers aren't settled. A state at a charge of 0 isn't counted, since some of the charge is in a band. If it is counted, then by HSE06's own states, at 0, −1 and −2, (0/−1) lies 0.02 eV above the valence-band top. The energy of so spread a hole depends on the cell. At its one k-point, the perfect crystal's highest filled level lies 0.20 eV below the valence-band top, and the hole gains up to 0.09 eV by exchange with itself.", "A shallow level's depth isn't the hybrid's own, since the model takes the mass and permittivity that the study in r²SCAN used."], "on DD-RSH-CAM": ["Our DFT code then relaxed the perfect cell and three of the defect's structures in DD-RSH-CAM, on the same lattice but without dispersion forces. The perfect cell's atoms hardly moved. The valence-band top is the perfect cell's highest level, moved by DD-RSH-CAM's step from its k-point to the true top, and the gap of 1.0 eV is DD-RSH-CAM's by our DFT code. DD-RSH-CAM's share of exact exchange falls from 100% at short range to 7% at long range, which is the inverse of the crystal's electronic permittivity, and is half way between at 0.4 Å.", "At each structure's end our DFT code searched for a lower electronic state, with the net spin free. The atoms were held in that search, so it can miss a state that is lower only once they have moved. For the states that count it found none more than 0.03 eV lower.", "With r²SCAN+rVV10, VASP also relaxed the states that are stable or nearly so in a larger supercell, of 128 atoms whose images lie 17.3 Å apart, and corrected them likewise. That changed their energies by −0.24 eV at −1. In that cell they and the perfect crystal were last relaxed with four k-points in place of one, which by itself changed their energies by up to 0.01 eV. DD-RSH-CAM wasn't run in that cell, and its energies at those charges are given the same changes. Any other charge takes the change of the nearest one that was repeated.", "As the Fermi level rises through the gap, the defect's charge goes from 0 to −1. (0/−1) is shallow: no deeper state of its hole was found, and a hydrogen-like model with a calculated band mass of 0.31 free-electron masses binds it by roughly 0.016 eV. No positive state was found to be stable in the gap.", "Counting from the valence-band top, the study from r²SCAN+rVV10's energies, in HSE06's gap of 0.9 eV, has (0/−1) shallow, about 0.016 eV from the valence-band top by a hydrogen-like model.", "In DD-RSH-CAM some of the charge is in a band at a charge of 0, so that state is left out.", "The defect's own relaxation in DD-RSH-CAM gained 0.00 eV at −1 and 0.00 eV at −2.", "These further numbers aren't settled. A state at a charge of 0 isn't counted, since some of the charge is in a band. If it is counted, then by DD-RSH-CAM's own states, at 0, −1 and −2, (0/−1) lies 0.07 eV above the valence-band top. The energy of so spread a hole depends on the cell. At its one k-point, the perfect crystal's highest filled level lies 0.17 eV below the valence-band top, and the hole gains up to 0.11 eV by exchange with itself.", "A shallow level's depth isn't the hybrid's own, since the model takes the mass and permittivity that the study in r²SCAN used."]}, "run_times": ["HSE06 single point, with a search for lower states, in our DFT code (54 atoms): 16 s on one H200.", "HSE06 relaxation, with a search for lower states, in our DFT code (54 atoms): 11 s on one H200.", "HSE06 band edges of the host in our DFT code (2 atoms): 6 s on 16 vCPUs (AMD EPYC).", "HSE06 relaxation, with a search for lower states, in our DFT code, 3 runs (54 atoms): 358 to 1,138 s each on 8 vCPUs (AMD EPYC).", "DD-RSH-CAM single point, with a search for lower states, in our DFT code (54 atoms): 22 s on one H100.", "DD-RSH-CAM relaxation, with a search for lower states, in our DFT code (54 atoms): 16 s on one H200.", "DD-RSH-CAM band edges of the host in our DFT code (2 atoms): 7 s on 16 vCPUs (AMD EPYC).", "DD-RSH-CAM relaxation, with a search for lower states, in our DFT code, 3 runs (54 atoms): 376 to 3,618 s each on 8 vCPUs (AMD EPYC, Intel Xeon).", "HSE06 single point of a reference in our DFT code, 2 runs (2 to 4 atoms): 16 to 23 s each on 8 vCPUs (AMD EPYC).", "r²SCAN+rVV10 single point, with a search for lower states, in our DFT code, 2 runs (54 atoms): 39 to 69 s each on 8 vCPUs (AMD EPYC, Intel Xeon).", "r²SCAN+rVV10 single point of a reference in our DFT code, 2 runs (2 to 4 atoms): 4 to 18 s each on 8 vCPUs (AMD EPYC, Intel Xeon)."]}